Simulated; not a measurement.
{"material": "amorphous SiO₂/largely crystalline HfO₂ with an oxide layer of Pr, at 10.9×10¹⁴ cations/cm²", "family": "thinner and thicker dipole layers between amorphous silica and largely crystalline hafnia", "design": {"dopant": "Pr", "codopant": null, "share": 50, "cations": 12}, "added_cations_1e14_per_cm2": {"Pr": 10.88}, "method": "Learned potentials made this structure. NEP89 quenched the two films, and PET-MAD relaxed them, and then, with every mass set to 25 u, melted the middle of the stack at 5000 K, held it at 3200 K for 4.5 ps, cooled it to 1400 K in 9 ps and then to 100 K, and relaxed it. r²SCAN in our DFT code at 500 eV (PAW, Γ point, dipole correction) then relaxed it for up to 12 steps, towards 0.12 eV/Å. Atoms tagged 0 stayed where the potentials put them, and those tagged 2 moved as one body. The undoped stacks' and crystalline oxides' values were calculated beforehand in our DFT code, with the same PAW files. A threshold shift is the vacuum step of a blank, which is the same stack with a layer of HfO₂, less this stack's. The learned potential is poor for open 4f shells, so it melted La in place of Pr, and only the DFT relaxation tells the two apart. There Pr is trivalent, with its 4f electrons held in the core, so their levels are left out of the gap. The blank's layer has as many cations as this one. What HSE06 adds to the blank is taken from a blank with eight. No cell was tested for whether bonds still join the silica to the hafnia.", "check_against_measurements": "At this dose the method failed its check. With La, Al and Y, mean shifts from the blank were 0.37 V off, where predicting no shift gives 0.29, though the three came out in the measured order. From the stack with no layer, which wasn't the check's zero, they were 0.20 V off. The measured values were interpolated or scaled from other doses, and the other elements and quantities are unchecked at this one. No measured shift was compared for Pr.", "limits": "There is no silicon channel, gate metal or fixed charge, and the layer was put at the interface by hand. The potentials have no explicit long-range electrostatics. PET-MAD's energies favour large dipoles more than r²SCAN's do, so it probably exaggerates differences between layers. The slab's free faces can set its gap. The melt's height is fixed by an assumed volume for each oxide, which the added thickness mostly repeats.", "note": "This is one small glass. Its step scatters from glass to glass by 0.6 to 1.2 V, depending on the layer, so only the mean of many is a prediction. A state's shares are as our DFT code divides it among the atoms, and another division would give other shares.", "caution": "Some of these results are doubtful; see the notes after them.", "zero_of_the_shifts": "The blank only adds HfO₂ to HfO₂, which should shift nothing, yet its vacuum step lies 0.41 ± 0.05 V from that of the stack with no layer, for an unknown cause. So the zero of these shifts is unsure by about that much, and those from the blank were mostly more negative than the measured ones.", "threshold_shift_of_all_cells_V": {"mean": -0.858, "standard_error": 0.08, "cells": 127, "mean_from_the_stack_with_no_layer": -0.445}, "r2SCAN": {"vacuum_step_hafnia_less_silica_eV": 0.348, "slab_gap_eV": 2.854, "highest_filled_state_shares": {"Si": 0.0, "O": 0.95, "Hf": 0.02, "Pr": 0.03}, "lowest_empty_state_shares": {"Si": 0.13, "O": 0.42, "Hf": 0.0, "Pr": 0.44}, "threshold_shift_V": -2.277, "largest_force_left_eV_per_angstrom": 0.167, "dopants": {"Pr": {"effective_coordination_number": 5.44, "oxygen_bond_angstrom": 2.408, "share_of_its_oxygens_on_Si": 0.45, "share_of_its_oxygens_on_Hf": 0.55}}, "Si_O_Si_bridges": 39, "oxygens_on_one_Si": 18, "O_O_bonds": 0}, "structure_from_the_learned_potentials": {"cell_angstrom": [10.5, 10.5, 31.0], "elements": "Si Si O O Si O O Si O Si Si Si O O O O Si Si O O O O Si O O O O O Si O Si O O O O O Si O Si O Si O O O O O O O O O Si O Si Si Si Si O Si O O O O O Si Si O O O O O O Si O Hf O Hf O O O O O O O O O Hf O Hf Hf O O O O O O Hf Hf O Hf Hf O O O O O O Hf Hf O Hf Hf Hf O O Hf O Hf O O Hf O Hf O O Hf Hf O Hf O O O O O O Hf O O O O Hf O Hf O O Pr O Pr O O Pr Pr Pr O Pr O O O Pr Pr O Pr Pr Pr O O O Pr O O O O O O O", "tags": "011000010001101000101101010110100101011010111000000101110001111011010101222121111121211212211212111121122221112122212222222212112221112211221111111111111111111111111111111111", "positions_angstrom": [[4.136, 7.156, 6.356], [8.198, 0.753, 10.284], [8.31, 2.251, 10.901], [8.192, 3.64, 8.675], [0.783, 10.255, 6.008], [3.46, 0.611, 9.04], [5.888, 6.121, 8.575], [2.792, 1.958, 14.68], [10.328, 5.417, 7.953], [1.398, 2.364, 6.502], [1.23, 7.497, 5.928], [9.272, 3.432, 14.761], [7.852, 6.759, 12.532], [1.045, 3.868, 6.078], [2.434, 3.003, 9.587], [9.166, 0.664, 8.874], [3.33, 0.616, 7.433], [4.938, 7.411, 8.972], [1.523, 0.414, 18.621], [4.761, 0.127, 6.894], [5.861, 1.219, 12.697], [4.427, 3.088, 17.322], [5.347, 4.935, 7.553], [3.946, 0.256, 11.379], [4.253, 4.158, 8.462], [0.278, 3.972, 14.94], [7.31, 9.97, 7.109], [1.461, 6.598, 9.881], [8.857, 5.494, 12.576], [4.71, 5.647, 6.237], [8.893, 3.574, 10.135], [0.608, 2.029, 7.883], [0.932, 1.259, 5.373], [1.28, 0.905, 10.409], [3.703, 7.352, 7.915], [3.575, 4.661, 11.185], [5.804, 9.42, 7.178], [4.967, 2.548, 10.464], [5.716, 6.498, 16.57], [8.168, 1.87, 6.728], [1.056, 2.259, 9.453], [9.794, 10.191, 6.605], [8.807, 10.136, 11.268], [6.56, 0.463, 10.245], [2.474, 7.13, 12.335], [0.265, 6.257, 5.484], [1.03, 7.616, 7.557], [5.348, 8.243, 6.11], [2.071, 10.156, 7.027], [5.714, 8.797, 8.681], [7.937, 3.423, 7.101], [10.48, 3.233, 10.148], [8.584, 0.428, 7.352], [2.705, 0.04, 10.348], [3.856, 3.672, 9.982], [2.559, 7.448, 10.771], [6.418, 3.913, 6.924], [10.377, 4.962, 6.391], [2.784, 7.264, 5.5], [4.225, 7.383, 10.411], [2.194, 9.029, 10.459], [8.719, 4.918, 10.998], [8.509, 4.198, 13.496], [0.256, 6.779, 8.722], [5.328, 1.151, 11.178], [9.31, 1.811, 14.532], [2.973, 2.084, 6.804], [9.481, 7.481, 9.392], [0.846, 8.879, 5.157], [10.342, 6.039, 12.945], [8.918, 4.305, 6.146], [5.49, 0.454, 14.143], [3.567, 0.288, 25.779], [10.187, 7.286, 24.315], [6.053, 2.036, 24.015], [8.526, 5.435, 21.652], [6.051, 5.535, 24.022], [4.811, 8.803, 20.036], [8.174, 10.307, 17.365], [9.92, 3.803, 22.088], [7.317, 5.715, 19.885], [10.32, 9.053, 20.301], [0.802, 9.034, 24.023], [10.276, 4.055, 18.039], [0.8, 5.536, 24.028], [0.496, 7.413, 14.56], [9.795, 1.994, 19.991], [2.274, 2.037, 25.407], [3.19, 1.664, 18.076], [8.816, 3.785, 25.784], [8.776, 2.041, 23.82], [1.296, 7.159, 18.565], [9.972, 0.332, 22.196], [3.529, 2.043, 23.823], [7.462, 7.248, 22.025], [10.187, 3.786, 24.312], [3.492, 1.875, 21.672], [1.734, 5.215, 20.875], [0.582, 3.774, 20.006], [8.571, 2.049, 21.707], [6.052, 9.035, 24.02], [7.596, 0.353, 21.24], [9.814, 7.042, 16.016], [3.528, 9.034, 23.826], [3.565, 3.785, 25.782], [8.774, 5.535, 23.827], [2.273, 5.534, 25.412], [3.77, 9.073, 21.715], [9.924, 9.074, 13.977], [8.65, 9.023, 21.574], [2.273, 9.034, 25.41], [0.7, 0.443, 20.468], [8.816, 0.288, 25.774], [8.814, 7.286, 25.785], [7.522, 9.034, 25.408], [9.96, 7.228, 22.154], [10.19, 0.286, 24.307], [6.374, 3.784, 25.833], [3.524, 5.535, 23.825], [7.524, 2.037, 25.404], [3.564, 7.285, 25.78], [4.94, 0.286, 24.309], [6.377, 0.288, 25.833], [1.124, 3.784, 25.839], [0.734, 7.118, 20.458], [7.522, 5.534, 25.41], [9.839, 5.591, 20.07], [3.477, 5.674, 21.674], [1.127, 0.287, 25.833], [1.124, 7.288, 25.843], [6.374, 7.286, 25.836], [7.193, 2.232, 18.599], [4.758, 0.319, 22.238], [4.347, 1.797, 19.858], [4.936, 3.785, 24.308], [8.776, 9.032, 23.825], [7.386, 3.644, 21.506], [4.302, 3.769, 22.012], [0.802, 2.038, 24.02], [4.937, 7.284, 24.309], [4.622, 5.842, 20.082], [6.143, 7.253, 20.512], [4.823, 7.271, 22.226], [2.398, 7.575, 21.47], [7.886, 9.228, 15.506], [4.228, 10.496, 17.713], [9.117, 1.888, 17.546], [7.536, 8.602, 19.873], [1.744, 1.835, 13.44], [7.891, 8.029, 10.751], [8.705, 5.84, 17.779], [2.603, 8.787, 17.601], [3.932, 0.799, 14.499], [6.322, 0.011, 19.02], [6.205, 5.189, 17.42], [1.624, 2.294, 21.094], [6.48, 1.088, 15.23], [1.944, 4.593, 12.921], [1.826, 4.447, 16.679], [8.31, 3.727, 16.051], [3.922, 7.608, 14.314], [10.402, 0.531, 13.015], [5.748, 3.825, 19.487], [5.701, 9.345, 14.072], [2.387, 10.446, 21.37], [2.15, 1.885, 16.183], [5.82, 3.484, 15.63], [2.081, 6.005, 14.745], [2.007, 8.591, 15.275], [4.315, 7.294, 16.829], [3.434, 3.464, 14.557], [6.986, 7.5, 16.732], [2.123, 3.373, 18.739], [5.482, 5.913, 15.046]]}, "structure_after_r2SCAN": {"cell_angstrom": [10.5, 10.5, 31.0], "elements": "Si Si O O Si O O Si O Si Si Si O O O O Si Si O O O O Si O O O O O Si O Si O O O O O Si O Si O Si O O O O O O O O O Si O Si Si Si Si O Si O O O O O Si Si O O O O O O Si O Hf O Hf O O O O O O O O O Hf O Hf Hf O O O O O O Hf Hf O Hf Hf O O O O O O Hf Hf O Hf Hf Hf O O Hf O Hf O O Hf O Hf O O Hf Hf O Hf O O O O O O Hf O O O O Hf O Hf O O Pr O Pr O O Pr Pr Pr O Pr O O O Pr Pr O Pr Pr Pr O O O Pr O O O O O O O", "tags": "011000010001101000101101010110100101011010111000000101110001111011010101222121111121211212211212111121122221112122212222222212112221112211221111111111111111111111111111111111", "positions_angstrom": [[4.136, 7.156, 6.356], [8.172, 0.751, 10.246], [8.28, 2.242, 10.871], [8.192, 3.64, 8.675], [0.783, 10.255, 6.008], [3.46, 0.611, 9.04], [5.888, 6.121, 8.575], [3.012, 1.59, 14.236], [10.328, 5.417, 7.953], [1.398, 2.364, 6.502], [1.23, 7.497, 5.928], [9.469, 3.226, 14.482], [8.097, 6.705, 12.661], [1.045, 3.868, 6.078], [2.431, 3.02, 9.665], [9.166, 0.664, 8.874], [3.33, 0.616, 7.433], [4.938, 7.411, 8.972], [1.703, -0.183, 18.016], [4.761, 0.127, 6.894], [6.036, 1.077, 12.522], [4.564, 2.614, 16.824], [5.347, 4.935, 7.553], [4.005, 0.19, 11.301], [4.253, 4.158, 8.462], [0.464, 3.772, 14.639], [7.31, 9.97, 7.109], [1.48, 6.588, 9.85], [9.033, 5.396, 12.474], [4.71, 5.647, 6.237], [8.879, 3.56, 10.127], [0.608, 2.029, 7.883], [0.932, 1.259, 5.373], [1.264, 0.873, 10.348], [3.703, 7.352, 7.915], [3.703, 4.74, 11.119], [5.804, 9.42, 7.178], [4.974, 2.526, 10.437], [5.871, 6.034, 16.166], [8.168, 1.87, 6.728], [1.06, 2.264, 9.46], [9.794, 10.191, 6.605], [8.755, 10.127, 11.24], [6.558, 0.473, 10.051], [2.44, 7.21, 12.333], [0.265, 6.257, 5.484], [1.03, 7.616, 7.557], [5.348, 8.243, 6.11], [2.071, 10.156, 7.027], [5.714, 8.797, 8.681], [7.937, 3.423, 7.101], [10.47, 3.22, 10.153], [8.584, 0.428, 7.352], [2.709, 0.026, 10.339], [3.892, 3.675, 9.978], [2.543, 7.45, 10.765], [6.418, 3.913, 6.924], [10.377, 4.962, 6.391], [2.784, 7.264, 5.5], [4.211, 7.406, 10.401], [2.163, 9.028, 10.423], [8.673, 4.957, 10.892], [8.669, 4.038, 13.278], [0.256, 6.779, 8.722], [5.366, 1.096, 11.064], [9.492, 1.612, 14.242], [2.973, 2.084, 6.804], [9.49, 7.495, 9.378], [0.846, 8.879, 5.157], [10.58, 5.789, 12.664], [8.918, 4.305, 6.146], [5.701, 0.148, 13.896], [3.684, -0.383, 25.129], [10.304, 6.615, 23.666], [6.17, 1.366, 23.365], [8.598, 4.75, 21.051], [6.168, 4.865, 23.373], [4.921, 8.177, 19.35], [8.376, 9.734, 16.798], [10.018, 3.12, 21.454], [7.407, 5.037, 19.305], [10.506, 8.359, 19.633], [0.919, 8.364, 23.373], [10.493, 3.432, 17.545], [0.916, 4.866, 23.379], [0.791, 7.118, 14.296], [9.924, 1.322, 19.362], [2.391, 1.366, 24.757], [3.34, 1.114, 17.461], [8.933, 3.114, 25.134], [8.893, 1.371, 23.17], [1.42, 6.2, 17.901], [10.083, -0.359, 21.54], [3.646, 1.372, 23.173], [7.575, 6.6, 21.394], [10.304, 3.115, 23.662], [3.622, 1.209, 21.02], [1.78, 4.57, 20.43], [0.703, 3.094, 19.503], [8.65, 1.362, 21.054], [6.169, 8.364, 23.37], [7.702, -0.338, 20.622], [9.854, 6.685, 15.529], [3.645, 8.363, 23.177], [3.682, 3.115, 25.132], [8.891, 4.864, 23.177], [2.39, 4.864, 24.762], [3.933, 8.429, 21.082], [10.214, 8.746, 13.623], [8.798, 8.35, 20.926], [2.39, 8.364, 24.761], [0.824, -0.208, 19.839], [8.933, -0.382, 25.124], [8.931, 6.615, 25.136], [7.639, 8.364, 24.758], [10.101, 6.58, 21.523], [10.307, -0.384, 23.657], [6.491, 3.114, 25.183], [3.641, 4.864, 23.176], [7.641, 1.366, 24.754], [3.681, 6.614, 25.13], [5.057, -0.384, 23.659], [6.494, -0.383, 25.183], [1.241, 3.114, 25.189], [0.835, 6.409, 19.838], [7.639, 4.864, 24.76], [9.912, 4.93, 19.493], [3.602, 5.025, 21.018], [1.244, -0.384, 25.184], [1.241, 6.617, 25.193], [6.491, 6.616, 25.186], [7.35, 1.62, 18.157], [4.886, -0.337, 21.601], [4.516, 1.13, 19.246], [5.053, 3.115, 23.658], [8.893, 8.361, 23.175], [7.48, 2.978, 20.932], [4.432, 3.121, 21.317], [0.919, 1.367, 23.37], [5.054, 6.613, 23.66], [4.695, 5.239, 19.41], [6.272, 6.617, 19.857], [4.951, 6.613, 21.571], [2.578, 6.957, 20.628], [8.166, 8.442, 15.037], [4.397, 9.948, 17.076], [9.195, 1.355, 16.967], [7.696, 7.93, 19.242], [1.954, 1.588, 12.987], [7.953, 7.981, 10.864], [8.841, 5.274, 17.314], [2.891, 8.193, 17.496], [4.08, 0.339, 14.114], [6.508, -0.604, 18.352], [6.317, 4.666, 16.921], [1.711, 1.581, 20.578], [6.584, 0.85, 15.01], [2.08, 4.27, 12.776], [2.004, 4.184, 16.518], [8.464, 3.436, 15.747], [4.106, 7.409, 14.131], [10.559, 0.29, 12.799], [5.813, 3.176, 18.926], [6.023, 9.06, 13.674], [2.556, 9.753, 20.631], [2.277, 1.526, 15.676], [5.971, 3.146, 15.13], [2.351, 5.682, 14.501], [2.199, 8.221, 15.221], [4.447, 6.752, 16.482], [3.759, 3.038, 14.065], [7.103, 7.033, 16.49], [2.356, 2.777, 18.36], [5.704, 5.655, 14.578]]}, "notes_on_the_results": {"known_limit": "Where our DFT code holds a lanthanide's 4f shell in the core, it uses pslibrary's PAW files with an added f projector. That projector was set by agreement with VASP, so a repeat in VASP isn't wholly independent. "}, "run_times": ["melt and quench of 2 cells with the learned potential PET-MAD, 64 runs (174 atoms): 2,315 to 6,805 s each on 4 vCPUs (AMD EPYC, Intel Xeon).", "r²SCAN relaxation in our DFT code, 128 runs (174 atoms): 188 to 1,014 s each on 16 vCPUs (AMD EPYC, Intel Xeon).", "HSE06 single point in our DFT code, 4 runs (174 atoms): 614 to 946 s each on 16 vCPUs (AMD EPYC, Intel Xeon)."]}